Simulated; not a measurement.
{"formula": "SrPt2InGe", "space_group": "P2_1/m", "property": "orbital make-up of the electronic states", "method": {"name": "r²SCAN, with Löwdin's projections of the states", "program": "our DFT code", "known_error": "In our tests on 61 crystals, our DFT code and VASP agreed within 0.05 eV on a centre and 1 point on a share nine times in ten, but another choice of orbitals often changes a share by 10 to 60% of itself, and typically moves a centre by 0.1 eV, or by 0.3 for an early metal's d and 0.7 for a metal's p."}, "notes": ["Our DFT code projects the states on free atoms' orbitals, made orthogonal by Löwdin's method, and our own script averages over energy, so counts and shares are approximate.", "A shell's centre is the mean energy of the middle 80% of its filled states, over all its element's atoms, and its marks are the means around their 10% and 90% points. Its count includes its share of the bonds, so a formally empty shell has one too.", "Energies are from the Fermi level, and states are counted down to −12 eV, or −17 for In 5s, In 5p, Ge 4s and Ge 4p. A shell may have gaps between its marks, so its centre is a mean and needn't be a level. Weight in a distant band can pull a mark far out, and the centre too.", "Densities of states are of both spins, and are converged to about 5%, except beside narrow peaks and in dips. Those at the Fermi level are averaged over about 0.1 eV, so beside a steep edge they take in its tail.", "The rest of the states lies in shells that aren't named, such as most elements' outer s, or in no orbital, as between the atoms. Most metals' empty p shells aren't projected on, so their neighbours' counts and shares take in part of that weight.", "The empty d shell of Sr is projected on for the shares, and not for the counts.", "The d shell of Sr is wide enough to take in part of the neighbours' states, so its weight at the Fermi level can be too high.", "These states are calculated without spin–orbit coupling, which would split In 5p and Pt 5d."], "structure": {"cell": {"a": 4.58, "b": 4.477, "c": 10.411, "beta": 90.75}, "sites": [["Sr", "2e", 0.2502, 0.25, 0.235], ["Pt", "2e", 0.2582, 0.25, 0.6538], ["Pt", "2e", 0.7971, 0.25, 0.0052], ["In", "2e", 0.7532, 0.25, 0.502], ["Ge", "2e", 0.2857, 0.25, 0.8904]], "relaxed_in": "r²SCAN", "starting_structure": "a calculated one from the Open Quantum Materials Database"}, "values": {"filled_shells": {"Pt 5d": {"electrons_per_atom": 9.1, "centre_eV": -3.47, "lower_mark_eV": -5.2, "upper_mark_eV": -2.0}, "In 5s": {"electrons_per_atom": 1.2, "centre_eV": -5.8, "lower_mark_eV": -8.5, "upper_mark_eV": -1.3}, "In 5p": {"electrons_per_atom": 2.2, "centre_eV": -3.24, "lower_mark_eV": -7.0, "upper_mark_eV": -0.4}, "Ge 4s": {"electrons_per_atom": 1.5, "centre_eV": -9.22, "lower_mark_eV": -10.7, "upper_mark_eV": -2.5}, "Ge 4p": {"electrons_per_atom": 3.0, "centre_eV": -3.88, "lower_mark_eV": -6.1, "upper_mark_eV": -0.7}}, "states_at_the_fermi_level_per_eV_per_atom": 0.47, "mean_states_per_eV_per_atom_in_ranges_from_the_fermi_level": {"−1.5 to 0 eV": 0.42, "−0.3 to 0 eV": 0.41, "0 to 0.3 eV": 0.53, "0 to 1.5 eV": 0.41}, "shares_at_the_fermi_level_percent": {"Pt 5d": 25, "In 5p": 24, "Ge 4p": 19, "Sr 4d": 18, "Ge 4s": 3, "In 5s": 2, "the rest": 9}, "states_at_the_fermi_level_per_eV_per_atom_of_its_element": {"Sr 4d": 0.43, "Pt 5d": 0.29, "In 5s": 0.051, "In 5p": 0.56, "Ge 4s": 0.067, "Ge 4p": 0.45}}, "ground_state": {"method": "r²SCAN", "program": "our DFT code", "energy_above_hull_meV_per_atom": 0, "magnetic_order": "none"}, "notes_on_the_results": {"notes": ["Within 1.5 eV of the Fermi level the density of states, per eV and atom and averaged over about 0.1 eV, is highest (0.55) at +0.20 eV. Within 1.5 eV of the Fermi level it is lowest (0.32) at −1.40 eV."]}, "run_times": {"this_property": ["Our DFT code, r²SCAN single point with density of states, 2 runs (10 atoms, 256 k-points, 1,470-point k-mesh for the density of states): 49 to 62 s each on 16 vCPUs (AMD EPYC).", "Of these, the runs added for the analysis of the shells (methods run: r²SCAN) used 17 vCPU-minutes.", "Of these, the runs added for the analysis of the Fermi level (methods run: r²SCAN) used 13 vCPU-minutes.", "A calculation may also rest on runs that weren't added for it."]}}